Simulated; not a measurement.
{"formula": "YPdZn", "space_group": "Pnma", "property": "electron–phonon coupling and superconductivity", "method": {"name": "Harmonic phonons and their coupling to the electrons by linear response in r²SCAN, without spin–orbit coupling, and then the isotropic Eliashberg equations, with an assumed μ* of 0.13, the conventional value (arXiv:cond-mat/9604124), which we take at the phonons' root mean square energy", "program": "dft", "known_error": "In our tests on 39 superconductors it gave 0.3 to 5.5 times the measured transition temperature, and typically 1.3 times, on 20 its λ was typically 1.5 times the value inferred from experiment, and a few metals that hardly superconduct, or don't, got transitions of up to 12 K."}, "notes": ["The mesh of phonons stands for a supercell 12 Å wide. The electrons' smearing of 0.4 eV, with which the phonons were calculated, can hide a weak charge-density wave. For the sums over the Fermi surface, the phonons and their coupling were interpolated onto a much denser mesh.", "With an eighth of the points on the mesh for the Fermi surface, λ comes out within 1%, and the transition within 0.1 K. The full mesh's density of states is within 3% of the converged one. The phonons' own mesh wasn't refined. At q = (0, 0, 0.5), q = (0, 0.5, 0.5), q = (0.5, 0, 0.5) and q = (0.5, 0.5, 0.5) in the reciprocal axes of the cell that is given, where a distortion would double the primitive cell, the phonons are merely interpolated, so an instability there could be missed.", "A transition temperature of zero means that none was found down to 0.1 K.", "Our own script gets the gap at 0 K, which is Δ and not 2Δ, from the isotropic transition by Mitrović's fit, the coherence length from that gap, and the penetration depth from λ and the plasma energy, as means over directions for a crystal without defects."], "caution": "Some of these results are doubtful; see the notes after them.", "structure": {"cell": {"a": 6.974, "b": 4.135, "c": 8.073}, "sites": [["Y", "4c", 0.0439, 0.25, 0.1908], ["Pd", "4c", 0.2552, 0.25, 0.8838], ["Zn", "4c", 0.1392, 0.25, 0.5656]], "relaxed_in": "r²SCAN", "starting_structure": "a calculated one from the Materials Project"}, "values": {"electron_phonon_coupling_lambda": 0.38, "lambda_by_the_element_that_moves": {"Y": 0.13, "Pd": 0.14, "Zn": 0.11}, "three_lowest_branches_share_of_lambda_percent": 22, "most_strongly_coupled_share_of_the_zone_that_gives_half_of_lambda_percent": 40, "superconducting_temperature_K": 0.14, "superconducting_temperature_at_other_mu_star_K": {"0.10": 0.36, "0.16": 0}, "superconducting_temperature_anisotropic_K": 0.14, "superconducting_temperature_by_mcmillans_formula_K": 0.16, "superconducting_temperature_by_allen_and_dynes_formula_K": 0.16, "superconducting_gap_meV": 0.021, "london_penetration_depth_nm": 56, "coherence_length_nm": 3800, "sommerfeld_coefficient_with_phonon_enhancement_mJ_per_K2_per_mol_of_formula_units": 4.6, "states_of_both_spins_at_fermi_level_per_eV_per_atom": 0.47, "plasma_energy_eV": 4.1, "root_mean_square_fermi_speed_1e6_m_per_s": 0.51, "coupling_weighted_logarithmic_mean_phonon_energy_meV": 12, "coupling_weighted_root_mean_square_phonon_energy_meV": 14, "lambda_times_mean_square_phonon_energy_meV2": 74, "phonon_energy_below_which_half_of_lambda_lies_meV": 12, "highest_phonon_energy_meV": 23}, "ground_state": {"method": "r²SCAN", "program": "dft", "energy_above_hull_meV_per_atom": 0, "magnetic_order": "none"}, "notes_on_the_results": {"notes": ["The anisotropic transition temperature is from equations that let the gap vary over the Fermi surface, and follow the density of states away from the Fermi level. At a quarter of that temperature, the middle 90% of the states at the Fermi level have gaps of 0.018 to 0.023 meV, a spread of 25% of their mean. With a transition under 1 K, that spread is unsure, and isn't among the values."]}, "run_times": {"this_property": ["r²SCAN single point, 2 runs (12 atoms): 5 s (54 k-points) and 32 s (400 k-points) on 4 vCPUs.", "r²SCAN relaxation (12 atoms, 168 k-points, 2 steps): 13 s on 4 vCPUs (AMD EPYC 9R45).", "r²SCAN DFPT electron–phonon coupling with its ground state, Boltzmann resistivity and Eliashberg equations (12 atoms, 216 k-points, 8-point q-mesh, 4,096-point fine k- and q-mesh): 2.0 h on 60 vCPUs (Intel Xeon).", "Together these used 118 vCPU-hours."]}}